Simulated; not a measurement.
{"formula": "Y2AgIn", "space_group": "Fm-3m", "property": "relaxed structure and formation energy", "method": {"name": "r²SCAN", "program": "dft", "known_error": "On alloys and other crystals with few anions or none in our tests, it missed measured formation enthalpies by 0.05 eV per atom and volumes by 1.5% on average. Its competing phases and elements may have used one too. Put on one zero, their energies agreed within 0.13 meV per atom in nine of ten, but about one magnetic run in fifty ended in another state."}, "notes": ["A learned potential took the relaxation's first steps, and DFT finished it. No distortion of lower symmetry was looked for, except any that an order of spins or orbitals brings, so the crystal may be unstable against one.", "The hull is built from a list of measured and predicted phases of these elements, in the same method. Most of those were relaxed by a learned potential and then loosely by DFT, which in a few left the potential's cell as it was.", "In our tests the cohesive energies of 22 transition metals missed by 0.4 eV per atom on average, and a compound carries its elements' errors in proportion.", "The states at the Fermi level are averaged over about 0.1 eV.", "The formation energy is relative to hcp Y (ferromagnetic in r²SCAN, unlike the real metal; the moments lower that metal by about 40 meV per Y atom), fcc Ag and tetragonal In."], "caution": "Some of these results are doubtful; see the notes after them.", "structure": {"cell": {"a": 7.409}, "sites": [["Y", "8c", 0.25, 0.25, 0.25], ["Ag", "4a", 0, 0, 0], ["In", "4b", 0.5, 0.5, 0.5]], "relaxed_in": "r²SCAN", "before_relaxation": {"source": "a calculated one from the Open Quantum Materials Database", "space_group": "Fm-3m", "cell": {"a": 7.415}, "sites": [["Y", "8c", 0.25, 0.25, 0.25], ["Ag", "4a", 0, 0, 0], ["In", "4b", 0.5, 0.5, 0.5]]}}, "values": {"formation_energy_eV_per_atom": -0.495, "energy_above_hull_meV_per_atom": 0, "cohesive_energy_eV_per_atom": 3.87, "band_gap_eV": 0.0, "states_at_fermi_level_per_eV_per_atom": 0.6, "unenhanced_sommerfeld_coefficient_mJ_per_K2_per_mol_of_atoms": 1.41, "density_g_per_cm3": 6.54, "volume_Å3_per_atom": 25.42, "magnetic_order": "none", "dimensions_of_bonding": 3, "is_polar": false, "nearest_neighbours_Å": {"Y–Ag": 3.21, "Y–In": 3.21}, "neighbours": {"Y": "4 Ag at 3.21 Å, 4 In at 3.21 Å and 6 Y at 3.70 Å", "Ag": "8 Y at 3.21 Å and 6 In at 3.70 Å", "In": "8 Y at 3.21 Å and 6 Ag at 3.70 Å"}, "lowest_mixture_of_other_formulas": [{"formula": "Y3In2", "space_group": "I4/mcm", "share_of_atoms": 0.625, "formation_energy_eV_per_atom": -0.592, "structure_is_by_analogy": true}, {"formula": "YAg2", "space_group": "I4/mmm", "share_of_atoms": 0.375, "formation_energy_eV_per_atom": -0.315, "structure_is_from": "the Materials Project"}], "energy_above_that_mixture_meV_per_atom": -7}, "notes_on_the_results": {"notes": ["Learned potentials relaxed some other structures of this formula and put them higher, and DFT didn't calculate them, so one may still be lower. The nearest is in space group P4/mmm, and is estimated to lie about 10 meV per atom higher.", "The relaxed crystal is itself among the listed phases, one built by analogy with a form of Dy₂AgIn.", "No lower state came from starting with parallel or opposed spins."]}, "run_times": {"relaxation_and_ground_state": ["The learned potential PET-MAD, first guess at the structure, which DFT may not use (4 atoms): 9 s on 4 vCPUs (Intel Xeon).", "r²SCAN single point, 12 runs: from 4 s (4 atoms, 7×7×7 k-mesh, light settings) to 19 s (8 atoms, 256 k-points, spin-polarised, light settings) on 4 vCPUs (AMD EPYC), summing to 2.0 min.", "r²SCAN relaxation, 2 runs (4 atoms, 4 steps): 7 s (7×7×7 k-mesh) and 15 s (13×13×13 k-mesh) on 4 vCPUs (AMD EPYC).", "r²SCAN single point with band energies (4 atoms, 432 k-points, bands at 83 k-points): 8 s on 4 vCPUs (AMD EPYC).", "Together these used 11 vCPU-minutes."]}}